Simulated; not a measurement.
{"formula": "CaSn(BO3)2", "space_group": "R-3", "property": "elastic stiffness", "method": {"name": "r²SCAN, from the stresses under strains of about 1% with the atoms relaxed, at 0 K", "program": "dft", "known_error": "In our tests of r²SCAN on semiconductors and insulators without moments, the bulk modulus was typically 6% from the measured one (167 crystals), and the shear modulus 4%, mostly too high (57)."}, "notes": ["The constants are the independent ones, in Voigt's notation, with x along a and y in the plane of a and b.", "The first three moduli are a polycrystal's, as Hill's means of Reuss's and Voigt's bounds, and they give the sound speeds and the Debye temperature. The hydrostatic bulk modulus is a single crystal's, in the limit of zero pressure. The minimum conductivity is Cahill's estimate of what vibrations alone would carry in the same solid fully disordered, at high temperature, and isn't the crystal's.", "An elastically stable crystal can still have unstable vibrations.", "The values leave out spin–orbit coupling.", "The remaining notes are on the crystal's structure and ground state.", "The gap in r²SCAN is typically 20 to 30% too narrow, by our tests."], "values": {"bulk_modulus_GPa": 129, "shear_modulus_GPa": 64.2, "young_modulus_GPa": 165, "poisson_ratio": 0.29, "elastically_stable": true, "elastic_constants_GPa": {"C11": 283, "C12": 94.5, "C13": 81.7, "C33": 146, "C44": 53.0, "C14": 19.9, "C15": 12.3}, "density_g_per_cm3": 4.17, "hydrostatic_bulk_modulus_GPa": 122, "bulk_modulus_bounds_GPa": [122, 136], "shear_modulus_bounds_GPa": [58.2, 70.3], "universal_anisotropy_index": 1.2, "bulk_over_shear_modulus": 2.01, "young_moduli_along_x_y_z_GPa": [211, 211, 111], "linear_compressibilities_along_x_y_z_per_TPa": [1.54, 1.54, 5.11], "longitudinal_sound_speed_km_per_s": 7.18, "transverse_sound_speed_km_per_s": 3.93, "mean_sound_speed_km_per_s": 4.38, "debye_temperature_K": 586, "minimum_lattice_thermal_conductivity_W_per_m_K": 1.7}, "measured": ["Measured: density 4.189 g/cm³ (nordenskiöldine, X-ray density from cell).", "Measured: density 4.2 g/cm³ (nordenskiöldine, dolomite type, natural mineral).", "Measured: density 4.2 g/cm³ (nordenskiöldine)."], "structure": {"cell": {"a": 4.868, "c": 16.104}, "sites": [["Ca", "3a", 0, 0, 0], ["Sn", "3b", 0, 0, 0.5], ["B", "6c", 0, 0, 0.2396], ["O", "18f", 0.0292, 0.7331, 0.2419]], "relaxed_in": "r²SCAN", "starting_structure": "a measured one from the Crystallography Open Database"}, "ground_state": {"method": "r²SCAN", "program": "dft", "energy_above_hull_meV_per_atom": 0, "magnetic_order": "none"}, "run_times": {"this_property": ["r²SCAN relaxation in a fixed cell for the elastic constants, 5 runs (10 atoms, 196 k-points): from 6 s (2 steps) to 47 s (5 steps) on 4 vCPUs, summing to 2.1 min."]}}